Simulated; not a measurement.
{"material": "amorphous La₄₇Sr₃₀Al₁₂Si₁₁ oxide", "family": "amorphous high-κ oxides", "design": {"base": "La", "second": "Si", "second_percent": 11, "third": "Al", "third_percent": 12, "fourth": "Sr", "fourth_percent": 30, "nitrogen": 0}, "nominal_atomic_percent": {"Al": 4.99, "La": 19.54, "O": 58.42, "Si": 4.57, "Sr": 12.47}, "method": "One cell of this glass, which learned potentials quenched from the melt and DFT then relaxed. One cell's values scatter about the glass's. Springs kept the hot anions from pairing. So fast a quench leaves more disorder than a real glass has, and the composition may really crystallise or unmix. VASP then calculated the cells in r²SCAN+rVV10 at one k-point, without spin. A cell counts as relaxed if no force is over 0.15 eV/Å. A learned potential proposes how the ions follow a strain or a field, and directions in which it slides are pinned. That can leave one cell's modulus a fifth too high. The moduli are Voigt's averages, an upper bound. Neighbours are counted within 1.32 times the cation's usual distance to its three nearest anions, and their means are over the cations. The mean bond length averages each kind of bond's median. The formation energy is from the elements' crystals and molecules, whose runs had their own cutoff and k-meshes, with no correction. The electrons' responses are plain r²SCAN's. The spectrum is of independent electrons on a finer mesh, with the empty bands raised by HSE06's shift. Tauc's line is fitted where α is 30,000 to 200,000 per cm, and no gap is given where it ends well below the cells' lowest transitions. The index is at 633 nm, from ε∞ in a finite field, with that spectrum's dispersion.", "check_against_measurements": {"summary": "Against measurements on dense films and bulk glasses of oxides and oxynitrides, this method's mean error, and its root-mean-square error in a change, were: density 1% low and 5% (45 cases); Young's modulus 18% low and 21% (29 cases); index 1% high and 3% (34 cases); dielectric constant κ 3% low and 37% (76 cases); Tauc gap 13% low and 23% (31 cases, and 1 with no value). Over amorphous materials of all sorts, they were 1% high and 2% for 50 bond lengths, and 1% high and 13% for 53 coordination numbers. No formation energy or thermal conductivity was compared.", "properties": {"density": {"bar": "met", "least_change_taken_as_resolved": "12%"}, "Young's modulus": {"bar": "missed, with an error in a change of 21% (23% among films), against a bar of 11% and 64% for predicting no change", "least_change_taken_as_resolved": "26%"}, "refractive index": {"bar": "missed, with an error in a change of 4.1% among films, against a bar of 3.5% and 19% for predicting no change", "least_change_taken_as_resolved": "7%"}, "dielectric constant κ": {"bar": "missed, with an error in a change of 37% (45% among films), against a bar of 15% and 90% for predicting no change", "least_change_taken_as_resolved": "57%"}, "Tauc gap": {"bar": "missed, with an error in a change of 23%, against a bar of 9% and 39% for predicting no change", "least_change_taken_as_resolved": "26%"}, "mean bond length": {"bar": "missed, with an error in a change of 2.7% among films, against a bar of 2% and 22% for predicting no change", "least_change_taken_as_resolved": "4%"}, "mean coordination number": {"bar": "missed, with an error in a change of 13% (15% among films), against a bar of 10% and 69% for predicting no change", "least_change_taken_as_resolved": "17%"}}}, "known_limit": "In the comparison with measurements, five of nine films with much La or Zr had a calculated κ of 1.6 to 1.8 times the measured one, though two of LaLuO₃ had a third too little. So a rise in κ that comes from adding either may not be real.", "atoms_in_the_cell": {"Al": 5, "La": 19, "O": 56, "Si": 4, "Sr": 12}, "density_g_per_cm3": 5.158, "youngs_modulus_gpa": 62.264, "mean_coordination": 5.875, "mean_bond_length_angstrom": 2.382, "formation_energy_ev_per_atom": -3.433, "static_dielectric_constant": 19.523, "refractive_index": 1.902, "tauc_gap_ev": 5.219, "bulk_modulus_gpa": 68.283, "shear_modulus_gpa": 23.095, "electronic_dielectric_constant": 3.523, "hse06_gap_between_levels_at_gamma_ev": 4.745, "failures": [], "structure_from_the_learned_potential": {"cubic_cell_side_angstrom": 11.608, "positions_angstrom": {"Al": [[6.709, 3.373, 7.061], [8.699, 8.921, 1.756], [7.361, 6.221, 6.299], [9.5, 11.405, 3.615], [4.002, 9.58, 1.363]], "La": [[10.819, 6.535, 1.221], [0.051, 10.479, 1.362], [2.933, 6.08, 2.33], [7.996, 10.891, 7.081], [4.654, 10.17, 8.065], [1.576, 2.159, 2.822], [2.185, 9.357, 3.905], [4.414, 4.738, 5.126], [10.465, 7.898, 4.739], [6.347, 7.015, 0.617], [2.505, 7.807, 10.765], [10.063, 2.215, 7.99], [5.384, 3.401, 1.342], [6.194, 11.488, 1.989], [5.907, 1.774, 9.569], [0.843, 4.699, 5.522], [2.739, 0.186, 10.934], [2.505, 2.691, 7.989], [4.165, 0.642, 5.104]], "O": [[1.043, 7.553, 9.119], [9.933, 9.133, 0.484], [5.287, 5.34, 2.736], [2.478, 4.244, 3.833], [8.282, 0.625, 2.664], [3.729, 8.283, 8.828], [3.132, 7.243, 4.401], [0.497, 9.451, 5.509], [2.279, 9.745, 1.009], [0.216, 8.214, 2.819], [8.448, 7.192, 1.896], [6.724, 1.468, 0.152], [5.281, 2.743, 6.218], [4.563, 9.96, 2.988], [2.283, 1.76, 6.034], [4.026, 5.571, 10.972], [0.576, 10.492, 10.393], [11.565, 6.58, 6.389], [11.006, 3.669, 1.741], [1.386, 6.464, 0.635], [10.322, 0.557, 11.265], [0.224, 3.479, 7.415], [1.883, 4.225, 10.024], [10.509, 5.414, 3.658], [7.192, 9.458, 1.044], [8.06, 6.622, 7.876], [0.592, 1.323, 9.402], [7.485, 4.474, 5.896], [2.794, 3.886, 1.026], [11.126, 0.244, 3.107], [4.067, 2.884, 10.682], [8.04, 7.226, 5.053], [2.286, 0.173, 3.758], [10.191, 6.318, 10.645], [6.511, 8.755, 7.442], [6.621, 7.355, 9.866], [9.257, 9.692, 3.238], [3.596, 9.953, 6.004], [8.855, 3.357, 3.202], [5.598, 6.385, 6.252], [1.382, 1.14, 0.783], [2.915, 4.889, 6.959], [8.512, 9.067, 8.956], [7.159, 4.664, 0.591], [3.832, 0.701, 8.864], [4.276, 7.876, 1.059], [10.14, 11.423, 8.756], [7.792, 1.987, 7.319], [5.389, 1.854, 3.145], [9.765, 3.307, 9.845], [6.307, 4.003, 8.636], [9.398, 0.222, 5.338], [11.32, 2.942, 4.276], [4.633, 10.798, 0.242], [6.297, 11.163, 5.608], [6.657, 11.327, 8.939]], "Si": [[10.403, 3.821, 3.259], [3.137, 4.202, 11.057], [11.218, 0.129, 9.952], [7.404, 7.972, 8.563]], "Sr": [[5.563, 8.606, 4.974], [7.764, 5.472, 3.387], [0.208, 2.964, 11.229], [1.992, 7.933, 6.934], [8.185, 5.099, 9.978], [4.736, 6.01, 8.539], [8.165, 10.721, 10.745], [7.518, 1.895, 4.681], [0.013, 5.492, 8.837], [0.356, 0.3, 5.462], [10.648, 8.57, 9.753], [8.868, 2.312, 0.925]]}}, "structure_relaxed_by_dft": {"cubic_cell_side_angstrom": 11.588, "positions_angstrom": {"Al": [[6.702, 3.364, 7.052], [8.683, 8.897, 1.752], [7.361, 6.198, 6.284], [9.492, 11.376, 3.612], [3.989, 9.575, 1.355]], "La": [[10.791, 6.506, 1.219], [0.044, 10.475, 1.359], [2.914, 6.085, 2.33], [7.986, 10.861, 7.054], [4.657, 10.15, 8.052], [1.577, 2.16, 2.839], [2.16, 9.338, 3.895], [4.403, 4.696, 5.116], [10.446, 7.865, 4.728], [6.315, 6.998, 0.599], [2.496, 7.814, 10.746], [10.024, 2.201, 8.002], [5.378, 3.405, 1.347], [6.186, 11.472, 1.992], [5.911, 1.773, 9.552], [0.843, 4.675, 5.527], [2.733, 0.207, 10.899], [2.493, 2.686, 7.978], [4.161, 0.636, 5.097]], "O": [[1.046, 7.549, 9.095], [9.915, 9.108, 0.476], [5.259, 5.339, 2.741], [2.462, 4.248, 3.819], [8.274, 0.617, 2.662], [3.738, 8.264, 8.815], [3.126, 7.24, 4.405], [0.474, 9.438, 5.5], [2.266, 9.719, 1.011], [0.229, 8.173, 2.809], [8.433, 7.173, 1.887], [6.702, 1.483, 0.171], [5.276, 2.728, 6.214], [4.553, 9.957, 2.98], [2.267, 1.841, 5.967], [4.066, 5.562, 10.976], [0.608, 10.465, 10.373], [11.554, 6.569, 6.38], [10.979, 3.688, 1.73], [1.375, 6.441, 0.599], [10.316, 0.531, 11.257], [0.2, 3.47, 7.424], [1.906, 4.244, 9.993], [10.475, 5.421, 3.657], [7.171, 9.447, 1.054], [8.052, 6.582, 7.868], [0.62, 1.327, 9.407], [7.494, 4.451, 5.885], [2.794, 3.878, 1.028], [11.116, 0.245, 3.112], [4.057, 2.865, 10.661], [8.033, 7.225, 5.05], [2.284, 0.162, 3.748], [10.173, 6.301, 10.62], [6.502, 8.722, 7.408], [6.622, 7.357, 9.849], [9.258, 9.668, 3.224], [3.573, 9.949, 5.998], [8.82, 3.363, 3.185], [5.597, 6.345, 6.235], [1.387, 1.154, 0.786], [2.902, 4.886, 6.954], [8.522, 9.05, 8.902], [7.144, 4.672, 0.599], [3.822, 0.709, 8.8], [4.253, 7.866, 1.076], [10.146, 11.391, 8.736], [7.767, 1.966, 7.321], [5.348, 1.858, 3.147], [9.716, 3.258, 9.879], [6.294, 3.998, 8.624], [9.387, 0.212, 5.334], [11.287, 2.943, 4.267], [4.615, 10.785, 0.226], [6.281, 11.147, 5.588], [6.65, 11.301, 8.929]], "Si": [[10.37, 3.828, 3.251], [3.15, 4.204, 11.041], [11.22, 0.123, 9.938], [7.404, 7.949, 8.534]], "Sr": [[5.513, 8.564, 4.97], [7.734, 5.478, 3.378], [0.225, 2.994, 11.21], [1.985, 7.934, 6.923], [8.168, 5.086, 9.975], [4.721, 5.995, 8.52], [8.148, 10.672, 10.724], [7.52, 1.896, 4.673], [0.019, 5.498, 8.817], [0.361, 0.303, 5.47], [10.64, 8.557, 9.744], [8.865, 2.307, 0.913]]}}, "run_times": ["melt and quench on the learned potential PET-MAD-S 1.6 (with VASP's single points, to correct its pressure), 6 runs (96 to 99 atoms): 6,848 to 7,139 s each on 4 vCPUs (AMD EPYC).", "r²SCAN+rVV10 relaxation in VASP, 6 runs (96 to 99 atoms): 531 to 4,820 s each on 16 vCPUs (AMD EPYC, Intel Xeon).", "r²SCAN response to a field in VASP, 4 runs (96 to 99 atoms): 1,920 to 3,274 s each on 16 vCPUs (AMD EPYC, Intel Xeon).", "r²SCAN+rVV10 force constants in VASP, 4 runs (96 to 99 atoms): 1,040 to 1,668 s each on 16 vCPUs (AMD EPYC, Intel Xeon).", "r²SCAN+rVV10 elastic constants in VASP, 6 runs (96 to 99 atoms): 1,469 to 2,708 s each on 16 vCPUs (AMD EPYC, Intel Xeon).", "HSE06 levels in VASP, 4 runs (96 to 99 atoms): 464 to 616 s each on 16 vCPUs (AMD EPYC, Intel Xeon).", "r²SCAN optical spectrum in VASP, 4 runs (96 to 99 atoms): 998 to 1,326 s each on 16 vCPUs (AMD EPYC, Intel Xeon)."]}